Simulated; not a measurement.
{"formula": "Zr3NiIr2GaAl2", "space_group": "Amm2", "property": "surface energy and work function", "of": {"face": "(1 3 1)", "terminations": ["NiAl, with Zr at 0.50 Å beneath it as cut", "2 Ir, with 2 Zr at 0.23 Å beneath it as cut"]}, "method": {"name": "r²SCAN on a slab", "program": "dft", "known_error": "In our r²SCAN tests, work functions were 0.2 eV too low on average and up to 0.7 (37 faces of 16 crystals), and five elements' mean surface energies within 21% of measurement; compounds' are untested."}, "notes": ["The slab has no spin, so any moment that Ni would take up at the face is left out.", "The surface stress is rough: in our test on one face of a metal, it went from 0.8 to 1.9 N/m with the mesh and the thickness.", "The slab's two sides differ, so its energy and stress are their means, and any pair of numbers is in the order of the terminations.", "The slab is bare and stoichiometric. A learned potential (PET-OMat) chose its cut and starting positions, from which r²SCAN relaxed it, with its middle held. A reconstruction may have been missed, and no other thickness was tried.", "The values leave out spin–orbit coupling."], "structure": {"cell": {"a": 3.458, "b": 12.253, "c": 7.122}, "sites": [["Zr", "2a", 0, 0, 0], ["Zr", "4d", 0, 0.2002, 0.3921], ["Ni", "2a", 0, 0, 0.5944], ["Ir", "4e", 0.5, 0.1685, 0.0907], ["Ga", "2b", 0.5, 0, 0.3445], ["Al", "4e", 0.5, 0.1231, 0.7193]], "relaxed_in": "r²SCAN", "starting_structure": "a calculated one from the Open Quantum Materials Database", "slab": {"atoms": 45, "thickness_A": 12.4, "surface_cell": {"a": 7.88, "b": 7.92, "gamma": 102.4}}}, "values": {"mean_surface_energy_J_per_m2": 1.84, "work_function_eV": [4.26, 4.25], "mean_tensile_surface_stress_averaged_over_directions_N_per_m": 1.8, "outer_atoms_move_out_from_slab_middle_A": [{"Ni": -0.33, "Al": -0.2}, {"Ir": -0.14}]}, "ground_state": {"method": "r²SCAN", "program": "dft", "energy_above_hull_meV_per_atom": 19, "magnetic_order": "none"}, "notes_on_the_results": {"notes": ["The cut breaks 9.8 Zr–Al (3.03 to 3.05 Å), 9.8 Zr–Ir (2.75 to 2.78 Å), 4.9 Zr–Ga (3.00 to 3.02 Å), 4.9 Zr–Zr (3.46 Å), 3.3 Ni–Al (2.46 Å), 1.6 Al–Al (3.02 Å), 1.6 Ga–Al (3.07 Å), 1.6 Ir–Al (2.71 Å), 1.6 Ir–Ga (2.74 Å), 1.6 Ni–Ga (2.48 Å) and 1.6 Zr–Ni (2.84 Å) bonds per nm², for the two new faces together."]}, "run_times": {"this_property": ["The learned potential PET-OMat, first guess at the structure, which DFT may not use (9 atoms): 7 s on 4 vCPUs (Intel Xeon).", "The learned potential PET-OMat, screening and relaxations of candidate slabs, 3 runs (at most 112 atoms): from 40 s (1 face) to 5.3 min (12 faces) on 16 vCPUs, summing to 6.7 min.", "r²SCAN relaxation in a fixed cell, 5 runs (cell with vacuum): from 73 s (54 atoms, 33 k-points, 6 steps) to 3.0 min (45 atoms, 25 k-points, 7 steps) on 16 vCPUs, summing to 9.4 min.", "r²SCAN single point, 10 runs: from 38 s (9 atoms, 1,408 k-points) to 2.5 min (54 atoms, 64 k-points, cell with vacuum) on 16 vCPUs, summing to 13 min.", "Together these used 7.8 vCPU-hours.", "These runs were for 5 cuts of its faces together."]}}